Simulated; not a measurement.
{"formula": "DyCu4Ag", "space_group": "F-43m", "property": "surface energy and work function", "of": {"face": "(1 0 0)", "terminations": ["2 Cu, with Dy at 0.88 Å beneath it as cut", "Ag, with 2 Cu at 0.89 Å beneath it as cut"]}, "method": {"name": "r²SCAN on a slab", "program": "our DFT code", "known_error": "In our r²SCAN tests, work functions were 0.2 eV too low on average and up to 0.7 (37 faces of 16 crystals), and five elements' mean surface energies within 21% of measurement; compounds' are untested."}, "notes": ["The surface stress is rough: in our test on one face of a metal, it went from 0.8 to 1.9 N/m with the mesh and the thickness.", "The cut breaks 24.0 Cu–Ag (2.93 Å), 16.0 Cu–Cu (2.52 Å), 16.0 Dy–Cu (2.93 Å) and 8.0 Dy–Ag (3.06 Å) bonds per nm², for the two new faces together.", "The slab's two sides differ, so its energy and stress are their means, and any pair of numbers is in the order of the terminations.", "The slab is bare and stoichiometric. A learned potential (PET-OMat) chose its cut and starting positions, from which r²SCAN relaxed it, with its middle held. A reconstruction may have been missed, and no other thickness was tried.", "The remaining notes are on the crystal's structure and ground state.", "Dy is calculated as trivalent, with its 4f electrons held in the core, so their moment and levels are left out. Its PAW file is pslibrary's, regenerated with an added f projector that was set by agreement with VASP."], "values": {"mean_surface_energy_J_per_m2": 1.53, "work_function_eV": [4.25, 4.26], "mean_tensile_surface_stress_averaged_over_directions_N_per_m": 0.9, "outer_atoms_move_out_from_slab_middle_A": [{"Cu": -0.11}, {"Ag": -0.21}]}, "structure": {"cell": {"a": 7.068}, "sites": [["Dy", "4a", 0, 0, 0], ["Cu", "16e", 0.6239, 0.6239, 0.6239], ["Ag", "4c", 0.25, 0.25, 0.25]], "relaxed_in": "r²SCAN", "starting_structure": "a calculated one from the Materials Project", "slab": {"atoms": 24, "thickness_A": 14.1, "surface_cell": {"a": 5.0, "b": 5.0, "gamma": 90.0}}}, "ground_state": {"method": "r²SCAN", "program": "our DFT code", "energy_above_hull_meV_per_atom": 0, "magnetic_order_without_4f_moments": "none"}, "notes_on_the_results": {"notes": ["Another cut of this face gives 1.55 J/m², as the mean of its two sides.", "Another cut of this face gives 1.52 J/m²."]}, "run_times": {"this_property": ["The learned potential PET-OMat, first guess at the structure, which DFT may not use (6 atoms): 10 s on 4 vCPUs (Intel Xeon).", "The learned potential PET-OMat, screening and relaxations of candidate slabs, 3 runs (at most 112 atoms): from 43 s (1 face) to 3.4 min (7 faces) on 16 vCPUs, summing to 4.9 min.", "Our DFT code, r²SCAN relaxation in a fixed cell, 7 runs (cell with vacuum): from 25 s (24 atoms, 64 k-points, 5 steps) to 2.0 min (48 atoms, 32 k-points, 4 steps) on 16 vCPUs (AMD EPYC), summing to 6.5 min.", "Our DFT code, r²SCAN single point, 9 runs: from 33 s (24 atoms, 121 k-points, cell with vacuum) to 1.8 min (48 atoms, 66 k-points, cell with vacuum) on 16 vCPUs (AMD EPYC), summing to 9.0 min.", "Our DFT code, r²SCAN single point, 3 runs (6 atoms): from 74 s (1,936 k-points) to 2.6 min (2,288 k-points) on 4 vCPUs (AMD EPYC), summing to 5.3 min.", "Together these used 5.8 vCPU-hours.", "These runs were for 7 cuts of its faces together."]}}